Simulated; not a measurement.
{"formula": "Na2LiAsSe4", "space_group": "I-4", "property": "refractive index and optical absorption", "method": {"name": "r²SCAN+rVV10 by independent particles, moved to HSE06's gap, without excitons, local fields, phonons or spin–orbit coupling", "program": "dft", "known_error": "In our tests on 54 crystals with direct gaps over 1.2 eV, it missed the refractive index measured below the gap by 3% on average, while Abbe numbers were about a quarter too high, and absorption near the edge was often only half the measured."}, "notes": ["Local fields, which are strong in a molecule or a molecular ion, would lower the index most along its bonds, and can halve the birefringence.", "The onsets share the error of HSE06's gap. In our tests on 150 semiconductors to which it gave 1 to 4 eV, HSE06 missed the measured gap by 0.3 eV on average, and was up to about 1 eV too narrow in ionic ones.", "Coordinates of k are in the reciprocal axes of the conventional cell.", "The remaining notes are on the crystal's structure and ground state.", "The gap in r²SCAN+rVV10 is typically 20 to 30% too narrow, by our tests."], "caution": "Some of these results are doubtful; see the notes after them.", "values": {"refractive_index_at_long_wavelengths": 2.33, "electronic_permittivity": 5.44, "refractive_index_at_589_nm": 2.57, "refractive_index_at_589_nm_by_polarisation": {"across c": 2.61, "along c": 2.47}, "birefringence_at_long_wavelengths": 0.097, "birefringence_at_589_nm": 0.14, "abbe_number": null, "onset_of_direct_absorption_at_1_per_μm_eV": 2.19, "onset_above_band_gap_eV": 0.39, "onset_of_direct_absorption_at_10_per_μm_eV": 2.99, "direct_absorption_at_589_nm_per_μm": 0.66, "efficiency_of_an_ideal_solar_cell_0.5_μm_thick_by_direct_absorption_percent": 16.0}, "structure": {"cell": {"a": 7.178, "c": 7.801}, "sites": [["Na", "2a", 0, 0, 0], ["Na", "2c", 0, 0.5, 0.25], ["Li", "2b", 0, 0, 0.5], ["As", "2d", 0, 0.5, 0.75], ["Se", "8g", 0.1715, 0.2925, 0.5838]], "relaxed_in": "r²SCAN+rVV10", "starting_structure": "a calculated one from the Alexandria database"}, "ground_state": {"method": "r²SCAN+rVV10", "program": "dft", "energy_above_hull_meV_per_atom": 27, "magnetic_order": "none"}, "notes_on_the_results": {"notes": ["Every transition is moved up by 0.61 eV, which makes the least direct gap 1.80 eV, as in HSE06. That is also its band gap.", "The transition across r²SCAN+rVV10's least direct gap, at the zone-boundary point k = (0, 0, 1), is weak: its Kane energy 2|p|²/m is 0.04 eV, as a mean over polarisations (0.05 across c and 0.00 along c). That is summed over the 2 transitions within about 0.03 eV of the lowest. The first transition at that point whose mean Kane energy is 1 eV or more lies 2.61 eV higher.", "Direct absorption that is under 1 per μm, but can still matter in a thick piece, begins at the least direct gap of 1.80 eV.", "Some polarisation reaches 1 per μm at 2.16 eV, and at 2.27 eV all of them do, a spread of 0.10 eV. By axis, it is first reached at 2.16 eV across c and 2.27 eV along c.", "Up to 9 eV, the mean ε₂, smoothed by 0.1 eV, has peaks of 6.1 at 3.7 eV, 7.6 at 5.7 eV, 7.7 at 6.4 eV and 6.7 at 8.4 eV.", "Light of 589 nm lies above the direct gap, so the index there is the real part of a complex one, which we haven't tested and which can change fast with the wavelength. The mean index rises by 0.1857 from 656 to 486 nm, for an Abbe number of 8.5, which doesn't count, since the crystal absorbs at or near those wavelengths.", "Sunlight (AM1.5G) offers 19.7 mA/cm² above the band gap of 1.80 eV, of which a film 500 nm thick on a mirror, with no reflection at its front, absorbs 11.7. With only the radiative loss of a perfect absorber with that gap, a film's efficiency would be 16.0%."]}, "run_times": {"this_property": ["HSE06 single point with band energies (8 atoms, 108 k-points, bands at 2 k-points): 49 s on 16 vCPUs (Intel Xeon).", "r²SCAN+rVV10 single point with independent-particle optics (8 atoms, 96 k-points, 48-point k-mesh for the optics, 88 bands, k·p interpolation between the k-points): 37 s on 4 vCPUs (Intel Xeon).", "r²SCAN+rVV10 single point with independent-particle optics (8 atoms, 96 k-points, 1 k-point for the optics, 13 empty bands): 26 s on 4 vCPUs (Intel Xeon).", "Together these used 17 vCPU-minutes."]}}